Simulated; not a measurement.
{"formula": "Ge", "space_group": "Fd-3m", "property": "refractive index and optical absorption", "method": {"name": "r²SCAN by independent particles, moved to HSE06's gap, without excitons, local fields, phonons or spin–orbit coupling", "program": "dft", "known_error": "In our tests on 54 crystals with direct gaps over 1.2 eV, it missed the refractive index measured below the gap by 3% on average, while Abbe numbers were about a quarter too high, and absorption near the edge was often only half the measured."}, "caution": "Some of these results are doubtful; see the notes after them.", "structure": {"origin_choice": 2, "cell": {"a": 5.673}, "sites": [["Ge", "8a", 0.125, 0.125, 0.125]], "relaxed_in": "r²SCAN", "starting_structure": "a measured one from the Crystallography Open Database"}, "values": {"refractive_index_at_long_wavelengths": 3.91, "electronic_permittivity": 15.3, "refractive_index_at_589_nm": 5.17, "abbe_number": null, "onset_of_direct_absorption_at_1_per_μm_eV": 0.87, "onset_above_band_gap_eV": 0.1, "onset_of_direct_absorption_at_10_per_μm_eV": 2.01, "direct_absorption_at_589_nm_per_μm": 14, "efficiency_of_an_ideal_solar_cell_0.5_μm_thick_by_direct_absorption_percent": 22.6}, "measured": ["The measured refractive index is 4.003, for light of 9.72 μm, at 300 K (quoted by Durvasula and Murarka, GACIAC HB-84-01, 1984).", "An index that is measured with visible or near-infrared light lies above its long-wavelength limit, and the more so the nearer the light is to the gap.", "Measured: electronic permittivity 16 (cubic).", "Measured: electronic permittivity 16 (square of refractive index).", "Measured: refractive index 4.1 (infrared).", "Measured: refractive index 4 (rounded)."], "ground_state": {"method": "r²SCAN", "program": "dft", "energy_above_hull_meV_per_atom": 0, "magnetic_order": "none"}, "notes_on_the_results": {"notes": ["Every transition is moved up by 0.40 eV, which makes the least direct gap 0.77 eV, as in HSE06. That is also its band gap.", "The transition across r²SCAN's least direct gap, at Γ, is allowed: its Kane energy 2|p|²/m is 21 eV, as a mean over polarisations. That is summed over the 3 transitions within about 0.03 eV of the lowest.", "Up to 8 eV, the mean ε₂, smoothed, has peaks of 20 at 2.4 eV and 36 at 4.6 eV.", "Light of 589 nm lies above the direct gap, so the index there is the real part of a complex one, which we haven't tested and which can change fast with the wavelength. The index doesn't rise from 656 nm to 486, where it is 4.73 and 4.35, so it has no Abbe number.", "Sunlight (AM1.5G) offers 56.5 mA/cm² above the band gap of 0.77 eV, of which a film 500 nm thick on a mirror, with no reflection at its front, absorbs 50.8. With only the radiative loss of a perfect absorber with that gap, a film's efficiency would be 22.6%. That is as uncertain as the absorption near the edge.", "The shift exceeds the gap that it corrects, so the strength of the absorption near the edge is uncertain.", "Spin–orbit coupling, which is left out, narrows the band gap by 0.09 eV, and may move the onsets by as much.", "The onsets share the error of HSE06's gap. In our tests on 27 semiconductors to which it gave under 1 eV, HSE06 missed the measured gap by 0.2 eV on average.", "The remaining notes are on the crystal's structure and ground state.", "In r²SCAN, a gap as narrow as this crystal's is often half the real one, or less."]}, "run_times": {"this_property": ["HSE06 single point with band energies (2 atoms, 7×7×7 k-mesh, bands at 3 k-points): 10 s on 16 vCPUs (Intel Xeon).", "r²SCAN single point with independent-particle optics, 2 runs (2 atoms, 9×9×9 k-mesh): 2 s (1 k-point for the optics, 4 empty bands) and 12 s (10 empty bands) on 4 vCPUs (Intel Xeon).", "Together these used 3.6 vCPU-minutes."]}}